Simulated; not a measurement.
{"formula": "Na2SrAg2As2", "space_group": "R-3m", "property": "plasma frequency and Fermi velocity", "method": {"name": "r²SCAN", "program": "The DFT code and BoltzTraP2 26.3.1", "known_error": "In our tests on 28 metals, its plasma frequencies missed the measured ones by 13% in the median and were mostly too high, most of all in the magnets Fe and FeSn, at 1.7 and 2.6 times the measured."}, "caution": "Some of these results are doubtful; see the notes after them.", "structure": {"cell": {"a": 4.603, "c": 26.288}, "sites": [["Na", "6c", 0, 0, 0.1368], ["Sr", "3a", 0, 0, 0], ["Ag", "6c", 0, 0, 0.4147], ["As", "6c", 0, 0, 0.2552]], "relaxed_in": "r²SCAN", "starting_structure": "a calculated one from the Alexandria database"}, "values": {"plasma_frequency_eV": null, "rms_fermi_velocity_1e5_m_per_s": null, "resistivity_times_mean_free_path_1e-16_ohm_m2": null}, "ground_state": {"method": "r²SCAN", "program": "dft", "energy_above_hull_meV_per_atom": 32, "magnetic_order": "none"}, "notes_on_the_results": {"notes": ["BoltzTraP2 interpolated the bands from 2891 irreducible k-points. The sums over the Fermi surface are at 300 K, without spin–orbit coupling. The plasma frequency is Drude's, unscreened. All electrons are taken to have one mean free path λ, which isn't calculated. Correlations that make electrons heavier are left out. The figures below failed a check, so they are only a guide, and aren't given as values.", "The plasma frequency is 0.40 eV in the ab plane and 0.10 along c, with a root mean square of 0.33. The root-mean-square velocity is 5.15 × 10⁵ m/s. On their own k-mesh, these sums have 0.004 states per eV and atom at the Fermi level.", "The resistivity times λ is 2100 × 10⁻¹⁶ Ω m² in the ab plane and 37000 along c, with a harmonic mean of 3000. A product of over 999 isn't given as a value, since it is only rough, and the k-mesh's noise can make it far too low.", "With under 0.02 states per eV and atom at the Fermi level the sums are unsure, since the k-meshes may miss or misjudge such small pockets of carriers. The valence and conduction bands overlap by next to nothing, if at all, so the number of carriers depends strongly on the temperature.", "A plasma frequency under 0.2 eV may be mostly the k-mesh's noise.", "The remaining notes are on the crystal's structure and ground state.", "The ground state's bands, in r²SCAN, touch or overlap only slightly, and that functional can close a real gap."]}, "run_times": {"this_property": ["r²SCAN single point with band energies, 2 runs (7 atoms, 338 k-points): 19 s (bands at 58 k-points) and 47 s (bands at 144 k-points) on 4 vCPUs (Intel Xeon).", "r²SCAN single point with band energies, 8 runs (7 atoms, 338 k-points): from 11 s (bands at 396 k-points) to 34 s (bands at 1,446 k-points) on 16 vCPUs, summing to 2.7 min.", "BoltzTraP2, band interpolation and Boltzmann transport, 5 runs (7 atoms, 3 bands): from 2 s (58 irreducible k-points) to 52 s (2,891 irreducible k-points) on 4 vCPUs (AMD EPYC), summing to 66 s.", "Together these used 53 vCPU-minutes."]}}